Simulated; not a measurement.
{"formula": "SrCo(AsO4)(OH)", "space_group": "P2_12_12_1", "property": "dielectric response", "method": {"name": "r²SCAN+U (U = 2.3 eV on Co) finite displacements for the vibrations and the Born charges, by forces and Berry phases, and HSE06 perturbation theory for the electronic permittivity, at 0 K, in its magnetic order", "program": "dft", "known_error": "In our tests of this method on magnetic insulators in which HSE06 gave a value, most of them with a U, the electronic permittivity was typically 5% from the measured one (12 crystals, whose mean errors reached 10%), and the static one typically 7% (15, many measured at room temperature, whose mean errors reached 21%), but no tested crystal was molecular or hydrogen-bonded."}, "notes": ["Perturbation theory here doesn't take r²SCAN with spin, so the electronic permittivity is HSE06's, on the same structure.", "Harmonic stretches of bonds to H lie several per cent above the real ones.", "Any group that turns in the real crystal, and would add to the static permittivity, is held here in one orientation.", "The indices and the reflectance, at normal incidence, hold well below the gap and above the vibrations, and the polarisability is by Clausius and Mossotti's relation. A single permittivity is a mean over directions, and the single index and the reflectance follow from the mean electronic permittivity. The principal indices are listed lowest first, and the birefringence is their spread.", "Tensors have x along a and y in the plane of a and b, and a Born tensor is that of the atom at its site's listed position, with a row for each direction of the field. An element's sites are numbered in the structure's order.", "The listed frequencies are harmonic, at Γ and transverse, with each degenerate set given once. Stability away from Γ wasn't calculated.", "The static permittivity is for a cell that keeps its shape, so it leaves out any part from a piezoelectric strain.", "The remaining notes are on the crystal's structure and ground state.", "In our tests on oxides, the gap in r²SCAN with a U missed measured ones by 0.5 eV on average, and was about as often too wide as too narrow.", "r²SCAN+U can choose the wrong magnetic order, or give one to a crystal that really has none."], "values": {"static_permittivity": 8.32, "electronic_permittivity": 3.17, "ionic_permittivity": 5.15, "refractive_index": 1.78, "principal_refractive_indices": [1.771, 1.776, 1.791], "birefringence": 0.02, "reflectance_below_the_gap": 0.079, "electronic_polarisability_Å3_per_formula_unit": 10.6, "static_permittivity_tensor": [[8.21, 0, 0], [0, 7.77, 0], [0, 0, 8.98]], "electronic_permittivity_tensor": [[3.15, 0, 0], [0, 3.14, 0], [0, 0, 3.21]], "born_charges_e": [{"site": "Sr", "mean": 2.53, "tensor": [[2.61, 0.04, -0.02], [0.11, 2.33, 0.06], [0.01, -0.14, 2.66]]}, {"site": "Co", "mean": 2.24, "tensor": [[2.27, 0.35, -0.34], [-0.08, 2.14, 0.1], [-0.31, 0.08, 2.3]]}, {"site": "H", "mean": 0.57, "tensor": [[0.27, -0.07, 0.02], [-0.11, 0.96, -0.34], [0.03, -0.29, 0.5]]}, {"site": "As", "mean": 3.44, "tensor": [[3.3, 0.09, -0.03], [0.14, 3.47, 0.23], [-0.05, 0.17, 3.56]]}, {"site": "O1", "mean": -1.59, "tensor": [[-1.64, 0.01, -0.02], [0.07, -1.59, -0.02], [0.03, -0.04, -1.54]]}, {"site": "O2", "mean": -1.87, "tensor": [[-1.41, 0.06, -0.06], [0.03, -2.31, 0.7], [-0.03, 0.63, -1.88]]}, {"site": "O3", "mean": -1.76, "tensor": [[-1.38, -0.18, -0.03], [-0.23, -2.05, 0.45], [-0.02, 0.33, -1.87]]}, {"site": "O4", "mean": -1.79, "tensor": [[-2.07, -0.13, 0.47], [-0.1, -1.47, 0.18], [0.52, 0.17, -1.82]]}, {"site": "O5", "mean": -1.78, "tensor": [[-1.96, 0.03, -0.48], [0.07, -1.47, -0.04], [-0.56, -0.1, -1.92]]}], "infrared_active_frequencies_cm-1": [82, 97, 103, 104, 117, 125, 130, 134, 135, 147, 152, 153, 161, 163, 170, 172, 176, 178, 186, 192, 195, 196, 201, 208, 211, 224, 230, 230, 234, 238, 259, 281, 297, 328, 329, 336, 341, 348, 358, 364, 376, 379, 387, 395, 403, 409, 412, 424, 429, 441, 453, 455, 465, 474, 499, 508, 509, 745, 746, 766, 772, 774, 775, 779, 786, 805, 815, 822, 838, 901, 914, 925, 967, 967, 984, 3512, 3514, 3519], "permittivity_that_each_adds": [0.01, 0.0, 0.0, 0.05, 0.04, 0.07, 0.09, 0.02, 0.04, 0.02, 0.09, 0.02, 0.17, 0.0, 0.02, 0.33, 0.49, 0.01, 0.07, 0.17, 0.05, 0.13, 0.92, 0.24, 0.05, 0.05, 0.06, 0.0, 0.08, 0.05, 0.04, 0.01, 0.0, 0.0, 0.02, 0.0, 0.0, 0.04, 0.33, 0.06, 0.0, 0.18, 0.06, 0.08, 0.0, 0.0, 0.0, 0.19, 0.06, 0.02, 0.02, 0.03, 0.01, 0.0, 0.05, 0.0, 0.04, 0.14, 0.06, 0.0, 0.12, 0.02, 0.0, 0.06, 0.0, 0.02, 0.03, 0.03, 0.0, 0.0, 0.01, 0.01, 0.0, 0.0, 0.02, 0.0, 0.01, 0.0], "other_optical_frequencies_cm-1": [78, 100, 113, 116, 125, 137, 150, 161, 180, 194, 233, 293, 314, 342, 353, 382, 404, 423, 445, 498, 742, 772, 783, 810, 889, 988, 3514], "highest_polar_longitudinal_frequency_cm-1": 3537}, "structure": {"cell": {"a": 6.054, "b": 7.617, "c": 9.223}, "sites": [["Sr", "4a", 0.0264, 0.1358, 0.1675], ["Co", "4a", 0.2434, 0.2582, 0.5062], ["H", "4a", 0.0102, 0.9946, 0.4889], ["As", "4a", 0.0131, 0.6168, 0.6867], ["O", "4a", 0.0033, 0.104, 0.4344], ["O", "4a", 0.0088, 0.9408, 0.9284], ["O", "4a", 0.0673, 0.7876, 0.5751], ["O", "4a", 0.2293, 0.1414, 0.7224], ["O", "4a", 0.2377, 0.6053, 0.797]], "relaxed_in": "r²SCAN+U (U = 2.3 eV on Co)", "starting_structure": "a calculated one from the Materials Project"}, "ground_state": {"method": "r²SCAN+U", "program": "dft", "energy_above_hull_meV_per_atom": 0, "magnetic_order": "antiferromagnetic"}, "notes_on_the_results": {"notes": ["Of the 5.15 that the ions add to the mean permittivity, 0.92 comes from the vibration at 201 cm⁻¹ (kinetic energy 39% O, 23% Co, 21% Sr and 17% As) and 0.49 from that at 176 cm⁻¹ (38% O, 34% Sr, 17% Co and 11% As). The lowest vibration that adds 0.1 or more is at 161 cm⁻¹ (28% As, 28% O, 26% Co and 17% Sr), and adds 0.17. The polar vibrations' mean frequency, weighted by what each adds and taken over inverse squares, is 213 cm⁻¹.", "The lowest optical vibration's kinetic energy is 52% Sr, 25% As and 19% O, and the highest one's 94% H.", "A comparison in PBEsol, with a U of 3.32 eV on Co, on the crystal relaxed again, gave no result. One of its runs stopped before its end. That relaxation, and any run in PBEsol with phonons or Berry phases, count in this record's times, but not in its values."]}, "run_times": {"this_property": ["r²SCAN+U finite-difference Γ-point phonons with their ground state (36 atoms, 24 k-points, spin-polarised): 86 min on 16 vCPUs (Intel Xeon).", "r²SCAN+U single point with Berry-phase polarisation, 55 runs (36 atoms, 36 k-points, spin-polarised): 24 s to 2.8 min each on 16 vCPUs, summing to 54 min.", "HSE06 single point (36 atoms, 8 k-points, spin-polarised): 15 min on 16 vCPUs (Intel Xeon).", "HSE06 DFPT permittivity and Born charges with their ground state (36 atoms, 8 k-points, further k-points of its own for the field's response, spin-polarised): 13 min on 32 vCPUs (Intel Xeon).", "PBEsol+U single point, 2 runs (36 atoms, 24 k-points, spin-polarised): 93 s to 1.9 min each on 4 vCPUs (Intel Xeon).", "PBEsol+U single point (36 atoms, 96 k-points, spin-polarised): 2.0 min on 16 vCPUs (Intel Xeon).", "PBEsol+U search for the lowest filling of the orbitals (36 atoms, 8 k-points, spin-polarised, light settings): 6.9 min on 4 vCPUs (Intel Xeon).", "PBEsol+U relaxation (36 atoms, 24 k-points, spin-polarised, 7 steps): 23 s on 16 vCPUs (AMD EPYC).", "PBEsol+U single point with band energies, 2 runs (36 atoms, 96 k-points, spin-polarised): 60 s (bands at 75 k-points) and 1.7 min (bands at 6 k-points) on 16 vCPUs.", "PBEsol+U DFPT Γ-point phonons, permittivity and Born charges with their ground state, unfinished (36 atoms, 54 k-points, spin-polarised): 6.3 h on 16 vCPUs (Intel Xeon).", "Together these used 150 vCPU-hours."]}}